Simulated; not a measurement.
{"formula": "CaAgSbTe3", "space_group": "P2_1/m", "property": "refractive index and optical absorption", "method": {"name": "r²SCAN with spin–orbit coupling, by independent particles, with the shift that would give HSE06's gap without the coupling, and without excitons, local fields or phonons", "program": "dft", "known_error": "In our tests it missed 15 measured gaps of compounds of Tl, Pb or Bi by 0.4 eV on average, mostly too low, and eight refractive indices were 4% too high."}, "notes": ["Each transition is smeared by 0.1 eV, which limits how well an onset is placed.", "The onsets share the error of HSE06's gap. In our tests on 80 compounds of Cu or Ag, HSE06 missed the measured gap by 0.35 eV on average, and was usually too narrow.", "The remaining notes are on the crystal's structure and ground state.", "r²SCAN+rVV10 puts Cu's and Ag's filled d levels too high, so such a compound's gap is typically 0.6 to 1.1 eV too narrow, and can close.", "With spin–orbit coupling a gap in r²SCAN+rVV10 is usually too narrow, so it needn't be nearer the real one than the gap without."], "values": {"refractive_index_at_long_wavelengths": 3.87, "electronic_permittivity": 15.0, "refractive_index_at_589_nm": 4.98, "refractive_index_at_589_nm_by_polarisation": {"along b": 4.65, "nearly perpendicular to the bc plane": 4.71, "at 9° from c": 5.55}, "birefringence_at_long_wavelengths": 0.272, "birefringence_at_589_nm": 0.893, "abbe_number": null, "onset_of_direct_absorption_at_1_per_μm_eV": 1.14, "onset_above_band_gap_eV": 0.15, "onset_of_direct_absorption_at_10_per_μm_eV": 1.61, "direct_absorption_at_589_nm_per_μm": 29, "efficiency_of_an_ideal_solar_cell_0.5_μm_thick_by_direct_absorption_percent": 27.0}, "structure": {"cell": {"a": 8.771, "b": 4.334, "c": 9.632, "beta": 102}, "sites": [["Ag", "2e", 0.0758, 0.25, 0.0797], ["Ca", "2e", 0.1802, 0.25, 0.7575], ["Sb", "2e", 0.6698, 0.25, 0.6532], ["Te", "2e", 0.0972, 0.25, 0.3831], ["Te", "2e", 0.5792, 0.25, 0.3379], ["Te", "2e", 0.7372, 0.25, 0.9901]], "relaxed_in": "r²SCAN+rVV10", "starting_structure": "a calculated one from the Alexandria database"}, "ground_state": {"method": "r²SCAN+rVV10", "program": "dft", "energy_above_hull_meV_per_atom": 73, "magnetic_order": "none"}, "notes_on_the_results": {"notes": ["Every transition is moved up by 0.29 eV, which without the coupling would make the least direct gap 1.34 eV, as in HSE06. The coupling narrows r²SCAN's least direct gap by 0.25 eV, to 0.80 eV, which the shift makes 1.09 eV. It narrows r²SCAN's band gap by 0.23 eV, and the same change turns the 1.22 eV in HSE06 into 0.99 eV.", "Some polarisation reaches 1 per μm at 1.09 eV, and at 1.31 eV all of them do, a spread of 0.23 eV. The first polarisation lies along b and the last at 3° from c, 90° apart.", "Up to 8 eV, the mean ε₂, smoothed by 0.1 eV, has a peak of 24 at 2.8 eV.", "Light of 589 nm lies above the direct gap, so the index there is the real part of a complex one, which we haven't tested and which can change fast with the wavelength. The mean index doesn't rise from 656 nm to 486, where it is 4.82 and 4.78, so it has no Abbe number.", "Sunlight (AM1.5G) offers 48.8 mA/cm² above the band gap of 0.99 eV, of which a film 500 nm thick on a mirror, with no reflection at its front, absorbs 42.2 by direct transitions. With only the radiative loss of a perfect absorber with that gap, a film's efficiency would be 27.0%.", "Without the coupling, by the same functional and shift, absorption would reach 1 per μm at 1.43 eV, which is 0.21 eV above its band gap of 1.22 eV; the spread between polarisations would be 0.19 eV; at 589 nm the absorption would be 24 per μm and the index 4.96; a film's efficiency would be 27.3%."]}, "run_times": {"this_property": ["r²SCAN single point, 2 runs (12 atoms): 12 s (30 k-points) and 23 s (120 k-points) on 4 vCPUs (AMD EPYC).", "r²SCAN single point with band energies (12 atoms, 72 k-points, bands at 92 k-points): 21 s on 16 vCPUs (AMD EPYC).", "r²SCAN single point with band energies, 2 runs (12 atoms, 72 k-points): 26 s (bands at 21 k-points) and 29 s (bands at 11 k-points) on 4 vCPUs (AMD EPYC).", "HSE06 single point with band energies (12 atoms, 48 k-points, bands at 6 k-points): 38 s on 16 vCPUs (AMD EPYC).", "HSE06 single point (12 atoms, 48 k-points): 19 s on 16 vCPUs (AMD EPYC).", "r²SCAN+SOC single point with band energies (12 atoms, 36 k-points, with a search for the band edges over many further k-points): 20 s on 16 vCPUs (AMD EPYC).", "r²SCAN+SOC single point with independent-particle optics (12 atoms, 80 k-points, 640-point k-mesh for the optics, 332 bands): 11 min on 16 vCPUs (AMD EPYC).", "r²SCAN single point with independent-particle optics (12 atoms, 80 k-points, 640-point k-mesh for the optics, 166 bands): 63 s on 16 vCPUs (AMD EPYC).", "r²SCAN single point with independent-particle optics (12 atoms, 90 k-points, 45-point k-mesh for the optics, 166 bands, k·p interpolation between the k-points): 97 s on 4 vCPUs (AMD EPYC).", "Together these used 3.7 vCPU-hours."]}}